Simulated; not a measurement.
{"series": "A free film of a compound in the phase monoclinic (P2₁/c) with (111) faces, 5 layers of cations thick, at its crystal's own lattice, with 1 × (O replaced by 2 F) on each face of the cell", "what_changes": "the compound", "about": "These values are gathered from the members' own records, and the series may have further members that aren't given here. A pair of members is compared in the methods that have both. The methods disagree on it if two put it in opposite orders, each by more than any stated margin, and it's otherwise too close to tell if one is within that margin. Signs are counted likewise. A percentage is null where the mean size is within the margin. Agreement between methods doesn't show that they're right.", "quantities": [{"quantity": "the mean surface energy of its two faces, against free HF and H2O at 0 K, in J/m²", "methods_and_checks": ["Single points, in VASP unless another code is named, on r²SCAN+rVV10 structures that the learned potential PET-MAD searched, at 0 K with static nuclei. One-shot HSE06 is HSE06's energy and levels on r²SCAN+rVV10's orbitals, without self-consistency. It hasn't been checked against measurements. A search with twice the effort, from another seed, found a lower form, by over 0.02 J/m², in 3 of 34 films with an ending or moved ions that keep their phase. The largest gain was 0.09 J/m², or 8% of their mean surface energy. The records give the forms so found, but a film with no such start may have missed as much."], "members": [{"member": "HfO2", "r²SCAN+rVV10": 0.896, "r²SCAN": 0.678, "PBEsol": 0.676, "LDA": 0.839, "one-shot HSE06": 0.615}, {"member": "ZrO2", "r²SCAN+rVV10": 0.776, "r²SCAN": 0.577, "PBEsol": 0.595, "LDA": 0.75, "one-shot HSE06": 0.541}, {"member": "Hf0.5Zr0.5O2", "r²SCAN+rVV10": 0.833, "r²SCAN": 0.625, "PBEsol": 0.633, "LDA": 0.792, "one-shot HSE06": 0.576}], "agreement": {"margin": 0.02, "all methods": {"on_each_member's_sign": {"agree": 3, "disagree": 0}, "on_each_pair's_order": {"agree": 3, "disagree": 0}}, "r²SCAN against r²SCAN+rVV10": {"on_each_member's_sign": {"agree": 3, "disagree": 0}, "on_each_pair's_order": {"agree": 3, "disagree": 0}, "mean_difference": -0.208, "mean_absolute_difference_as_percent_of_the_mean_size": 25.0, "mean_absolute_difference_in_changes_between_members_as_percent_of_their_mean_size": 15.8}, "PBEsol against r²SCAN+rVV10": {"on_each_member's_sign": {"agree": 3, "disagree": 0}, "on_each_pair's_order": {"agree": 3, "disagree": 0}, "mean_difference": -0.2, "mean_absolute_difference_as_percent_of_the_mean_size": 24.0, "mean_absolute_difference_in_changes_between_members_as_percent_of_their_mean_size": 32.5}, "LDA against r²SCAN+rVV10": {"on_each_member's_sign": {"agree": 3, "disagree": 0}, "on_each_pair's_order": {"agree": 3, "disagree": 0}, "mean_difference": -0.0413, "mean_absolute_difference_as_percent_of_the_mean_size": 5.0, "mean_absolute_difference_in_changes_between_members_as_percent_of_their_mean_size": 25.8}, "one-shot HSE06 against r²SCAN+rVV10": {"on_each_member's_sign": {"agree": 3, "disagree": 0}, "on_each_pair's_order": {"agree": 3, "disagree": 0}, "mean_difference": -0.258, "mean_absolute_difference_as_percent_of_the_mean_size": 30.9, "mean_absolute_difference_in_changes_between_members_as_percent_of_their_mean_size": 38.3}}}, {"quantity": "the film's energy over the compound's usual crystal, against free HF and H2O at 0 K, in meV per cation", "methods_and_checks": ["Single points, in VASP unless another code is named, on r²SCAN+rVV10 structures that the learned potential PET-MAD searched, at 0 K with static nuclei. One-shot HSE06 is HSE06's energy and levels on r²SCAN+rVV10's orbitals, without self-consistency. It hasn't been checked against measurements. A search with twice the effort, from another seed, found a lower form, by over 0.02 J/m², in 3 of 34 films with an ending or moved ions that keep their phase. The largest gain was 0.09 J/m², or 8% of their mean surface energy. The records give the forms so found, but a film with no such start may have missed as much."], "members": [{"member": "HfO2", "r²SCAN+rVV10": 271.8, "r²SCAN": 205.7, "PBEsol": 205.1, "LDA": 254.5, "one-shot HSE06": 186.4}, {"member": "ZrO2", "r²SCAN+rVV10": 239.5, "r²SCAN": 178.0, "PBEsol": 183.4, "LDA": 231.4, "one-shot HSE06": 166.7}, {"member": "Hf0.5Zr0.5O2", "r²SCAN+rVV10": 254.6, "r²SCAN": 191.0, "PBEsol": 193.7, "LDA": 242.1, "one-shot HSE06": 176.0}], "agreement": {"margin": 3.0, "all methods": {"on_each_member's_sign": {"agree": 3, "disagree": 0}, "on_each_pair's_order": {"agree": 3, "disagree": 0}}, "r²SCAN against r²SCAN+rVV10": {"on_each_member's_sign": {"agree": 3, "disagree": 0}, "on_each_pair's_order": {"agree": 3, "disagree": 0}, "mean_difference": -63.7, "mean_absolute_difference_as_percent_of_the_mean_size": 25.0, "mean_absolute_difference_in_changes_between_members_as_percent_of_their_mean_size": 14.2}, "PBEsol against r²SCAN+rVV10": {"on_each_member's_sign": {"agree": 3, "disagree": 0}, "on_each_pair's_order": {"agree": 3, "disagree": 0}, "mean_difference": -61.2, "mean_absolute_difference_as_percent_of_the_mean_size": 24.0, "mean_absolute_difference_in_changes_between_members_as_percent_of_their_mean_size": 32.8}, "LDA against r²SCAN+rVV10": {"on_each_member's_sign": {"agree": 3, "disagree": 0}, "on_each_pair's_order": {"agree": 3, "disagree": 0}, "mean_difference": -12.6, "mean_absolute_difference_as_percent_of_the_mean_size": 4.9, "mean_absolute_difference_in_changes_between_members_as_percent_of_their_mean_size": 28.5}, "one-shot HSE06 against r²SCAN+rVV10": {"on_each_member's_sign": {"agree": 3, "disagree": 0}, "on_each_pair's_order": {"agree": 3, "disagree": 0}, "mean_difference": -78.9, "mean_absolute_difference_as_percent_of_the_mean_size": 30.9, "mean_absolute_difference_in_changes_between_members_as_percent_of_their_mean_size": 39.0}}}, {"quantity": "the film's gap, in eV", "methods_and_checks": ["Single points, in VASP unless another code is named, on r²SCAN+rVV10 structures that the learned potential PET-MAD searched, at 0 K with static nuclei. One-shot HSE06 is HSE06's energy and levels on r²SCAN+rVV10's orbitals, without self-consistency. The crystals' ionisation energies in HSE06, one-shot or self-consistent, against 9 from photoemission on oxides and GaN: 7% off on average (our mark is 10%), and 3 are too large in size; the changes between them are 71% off (mark 50%), and 24 of 27 go the right way. This missed our marks. A search with twice the effort, from another seed, found a lower form, by over 0.02 J/m², in 3 of 34 films with an ending or moved ions that keep their phase. The largest gain was 0.09 J/m², or 8% of their mean surface energy. The records give the forms so found, but a film with no such start may have missed as much. One-shot gaps are wider than self-consistent ones by 10% in TiO2, 32% in CeO2, and within 5% of them in our other compounds that had both."], "members": [{"member": "HfO2", "r²SCAN+rVV10": 4.59, "one-shot HSE06": 5.8}, {"member": "ZrO2", "r²SCAN+rVV10": 4.21, "one-shot HSE06": 5.39}, {"member": "Hf0.5Zr0.5O2", "r²SCAN+rVV10": 4.31, "one-shot HSE06": 5.5}], "agreement": {"margin": 0.05, "one-shot HSE06 against r²SCAN+rVV10": {"on_each_member's_sign": {"agree": 3, "disagree": 0}, "on_each_pair's_order": {"agree": 3, "disagree": 0}, "mean_difference": 1.19, "mean_absolute_difference_as_percent_of_the_mean_size": 27.3, "mean_absolute_difference_in_changes_between_members_as_percent_of_their_mean_size": 7.9}}}, {"quantity": "the crystal's ionisation energy through the film's faces, as their mean, in eV", "methods_and_checks": ["Single points, in VASP unless another code is named, on r²SCAN+rVV10 structures that the learned potential PET-MAD searched, at 0 K with static nuclei. One-shot HSE06 is HSE06's energy and levels on r²SCAN+rVV10's orbitals, without self-consistency. The crystals' ionisation energies in HSE06, one-shot or self-consistent, against 9 from photoemission on oxides and GaN: 7% off on average (our mark is 10%), and 3 are too large in size; the changes between them are 71% off (mark 50%), and 24 of 27 go the right way. This missed our marks. A search with twice the effort, from another seed, found a lower form, by over 0.02 J/m², in 3 of 34 films with an ending or moved ions that keep their phase. The largest gain was 0.09 J/m², or 8% of their mean surface energy. The records give the forms so found, but a film with no such start may have missed as much. One-shot gaps are wider than self-consistent ones by 10% in TiO2, 32% in CeO2, and within 5% of them in our other compounds that had both."], "members": [{"member": "HfO2", "r²SCAN+rVV10": 8.04, "one-shot HSE06": 8.77}, {"member": "ZrO2", "r²SCAN+rVV10": 7.92, "one-shot HSE06": 8.65}, {"member": "Hf0.5Zr0.5O2", "r²SCAN+rVV10": 7.97, "one-shot HSE06": 8.7}], "agreement": {"margin": 0.05, "one-shot HSE06 against r²SCAN+rVV10": {"on_each_member's_sign": {"agree": 3, "disagree": 0}, "on_each_pair's_order": {"agree": 2, "disagree": 0, "too_close_to_tell": 1}, "mean_difference": 0.73, "mean_absolute_difference_as_percent_of_the_mean_size": 9.2, "mean_absolute_difference_in_changes_between_members_as_percent_of_their_mean_size": 0.0}}}, {"quantity": "the energy of the change from the bare film, against free HF and H2O at 0 K, in eV for each (O replaced by 2 F)", "methods_and_checks": ["Single points, in VASP unless another code is named, on r²SCAN+rVV10 structures that the learned potential PET-MAD searched, at 0 K with static nuclei. One-shot HSE06 is HSE06's energy and levels on r²SCAN+rVV10's orbitals, without self-consistency. It hasn't been checked against measurements. A search with twice the effort, from another seed, found a lower form, by over 0.02 J/m², in 3 of 34 films with an ending or moved ions that keep their phase. The largest gain was 0.09 J/m², or 8% of their mean surface energy. The records give the forms so found, but a film with no such start may have missed as much."], "members": [{"member": "HfO2", "r²SCAN+rVV10": -2.529, "r²SCAN": -2.454, "PBEsol": -2.199, "LDA": -2.441, "one-shot HSE06": -2.233}, {"member": "ZrO2", "r²SCAN+rVV10": -2.429, "r²SCAN": -2.354, "PBEsol": -2.122, "LDA": -2.371, "one-shot HSE06": -2.164}, {"member": "Hf0.5Zr0.5O2", "r²SCAN+rVV10": -2.479, "r²SCAN": -2.403, "PBEsol": -2.159, "LDA": -2.405, "one-shot HSE06": -2.196}], "agreement": {"margin": 0.03, "all methods": {"on_each_member's_sign": {"agree": 3, "disagree": 0}, "on_each_pair's_order": {"agree": 3, "disagree": 0}}, "r²SCAN against r²SCAN+rVV10": {"on_each_member's_sign": {"agree": 3, "disagree": 0}, "on_each_pair's_order": {"agree": 3, "disagree": 0}, "mean_difference": 0.0753, "mean_absolute_difference_as_percent_of_the_mean_size": 3.0, "mean_absolute_difference_in_changes_between_members_as_percent_of_their_mean_size": 1.0}, "PBEsol against r²SCAN+rVV10": {"on_each_member's_sign": {"agree": 3, "disagree": 0}, "on_each_pair's_order": {"agree": 3, "disagree": 0}, "mean_difference": 0.319, "mean_absolute_difference_as_percent_of_the_mean_size": 12.9, "mean_absolute_difference_in_changes_between_members_as_percent_of_their_mean_size": 23.0}, "LDA against r²SCAN+rVV10": {"on_each_member's_sign": {"agree": 3, "disagree": 0}, "on_each_pair's_order": {"agree": 3, "disagree": 0}, "mean_difference": 0.0733, "mean_absolute_difference_as_percent_of_the_mean_size": 3.0, "mean_absolute_difference_in_changes_between_members_as_percent_of_their_mean_size": 30.0}, "one-shot HSE06 against r²SCAN+rVV10": {"on_each_member's_sign": {"agree": 3, "disagree": 0}, "on_each_pair's_order": {"agree": 3, "disagree": 0}, "mean_difference": 0.281, "mean_absolute_difference_as_percent_of_the_mean_size": 11.3, "mean_absolute_difference_in_changes_between_members_as_percent_of_their_mean_size": 31.0}}}, {"quantity": "the mean surface stress, in N/m", "methods_and_checks": ["Single points, in VASP unless another code is named, on r²SCAN+rVV10 structures that the learned potential PET-MAD searched, at 0 K with static nuclei. One-shot HSE06 is HSE06's energy and levels on r²SCAN+rVV10's orbitals, without self-consistency. It hasn't been checked against measurements. A search with twice the effort, from another seed, found a lower form, by over 0.02 J/m², in 3 of 34 films with an ending or moved ions that keep their phase. The largest gain was 0.09 J/m², or 8% of their mean surface energy. The records give the forms so found, but a film with no such start may have missed as much."], "members": [{"member": "HfO2", "r²SCAN+rVV10": 3.42}, {"member": "ZrO2", "r²SCAN+rVV10": 3.09}, {"member": "Hf0.5Zr0.5O2", "r²SCAN+rVV10": 3.23}]}]}